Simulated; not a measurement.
{"formula": "YScPt", "space_group": "P-62m", "property": "electric field gradients and quadrupole couplings", "method": {"name": "r²SCAN", "program": "dft", "known_error": "These runs use's own PAW data, which differ from the ground state's."}, "notes": ["The gradients are for atoms at rest. Vzz is the tensor's principal value of largest size. A coupling is the size of eQVzz/h, for the isotope's tabulated quadrupole moment Q (Stone, IAEA, INDC(NDS)-0833, 2021). A site's number counts its element's sites in the structure's order.", "Spin–orbit coupling is left out, which can move the gradients at and beside Pt. In our tests it moved some heavy elements' by next to nothing, and Bi's in Bi₂Se₃ by over half."], "caution": "Some of these results are doubtful; see the notes after them.", "structure": {"cell": {"a": 7.088, "c": 4.674}, "sites": [["Y", "3f", 0.4107, 0, 0], ["Sc", "3g", 0.7429, 0, 0.5], ["Pt", "1a", 0, 0, 0], ["Pt", "2d", "1/3", "2/3", 0.5]], "relaxed_in": "r²SCAN", "starting_structure": "a calculated one from the Alexandria database"}, "values": {"sites": {"Y": {"Vzz_1e21_V_per_m2": 3.83, "asymmetry": 0.11}, "Sc": {"Vzz_1e21_V_per_m2": -1.54, "asymmetry": 0.48, "isotope": "45Sc", "quadrupole_coupling_size_MHz": 8.17, "highest_NQR_line_MHz": 1.71}, "Pt1": {"Vzz_1e21_V_per_m2": -21.3, "asymmetry": 0.0, "Vzz_axis": "along c"}, "Pt2": {"Vzz_1e21_V_per_m2": -30.4, "asymmetry": 0.0, "Vzz_axis": "along c"}}}, "ground_state": {"method": "r²SCAN", "program": "dft", "energy_above_hull_meV_per_atom": 29, "magnetic_order": "none"}, "notes_on_the_results": {"notes": ["By Löwdin's projections in the DFT code, Pt1's d orbitals hold 8.95 electrons, and dxy + dx²−y² − (dxz + dyz)/2 − dz² is +0.04, with z along the axis of Vzz; Pt2's d orbitals hold 8.98 electrons, and dxy + dx²−y² − (dxz + dyz)/2 − dz² is +0.02, with z along the axis of Vzz. These counts move charge from anions to cations, so they compare only between sites with like neighbours, and to about 0.03 electron. A positive imbalance makes Vzz more positive, but uneven p orbitals, which aren't counted, often outweigh it.", "The gradient at Pt1 and Pt2 is what is left of large parts that cancel.", "At Y and Sc, a coarser mesh of k-points may change the gradient by up to a quarter, or by 0.04 × 10²¹ V/m² where it is small.", "We haven't compared a gradient at Pt1 and Pt2 with measurement, so the known error doesn't cover it.", "The remaining notes are on the crystal's structure and ground state.", "The crystal lies 29 meV per atom above another structure of this formula, one from our own calculations in space group Pnma."]}, "run_times": {"this_property": ["r²SCAN single point with electric field gradients (9 atoms, 2,592 k-points): 1.9 min on 4 vCPUs (Intel Xeon).", "r²SCAN single point with electric field gradients on a coarser k-mesh as a check (9 atoms, 1,134 k-points): 2.1 min on 4 vCPUs (Intel Xeon).", "r²SCAN single point (9 atoms, 539 k-points): 30 s on 4 vCPUs (AMD EPYC).", "Together these used 18 vCPU-minutes."]}}